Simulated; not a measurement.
{"formula": "K4Na2Si6O15", "space_group": "C2/c", "property": "point defect", "of": {"defect": "Tb on Na's site"}, "method": {"name": "DD-RSH-CAM supercell at one k-point, with the atoms held where r²SCAN left them after a search in PBEsol, and corrected for its size, with the 4f electrons of Tb held in the core, as many as Tb³⁺ has", "program": "VASP 6.6.1, with our DFT code for the band gap and the permittivities, and pydefect 0.10.1 for the correction", "known_error": "This sort of defect wasn't checked systematically, but donors' levels deeper than 0.1 eV were 0.4 eV from measured ones on average, and anion vacancies' 0.2 eV; any level at which the 4f shell of Tb gains or loses an electron is missing, and so is any charge that needs one."}, "notes": ["Charges from +2 to 0 were calculated, in a supercell of 108 atoms whose images lie 10.5 Å apart. There, at one mean-value k-point, away from Γ, VASP relaxed eleven defect structures with PBEsol, and then, with r²SCAN, the best at each charge that the defect held. A relaxation stops, often at its first step in the second functional, once it is predicted to gain under 4 meV more in the first or 8 meV in the second, and that gain is counted. One that runs out of steps may have up to 50 meV left. The size correction (after Kumagai and Oba) uses a static permittivity of 5.1 to 6.9 by axis.", "The 4f electrons of Tb are held in the core, so any band edge, level or trapping that they would bring is left out.", "Only the nearest neighbours are listed, so longer bonds may be left out.", "In our tests on nine oxides of Zn, Cd or main-group metals, DD-RSH-CAM's gap was always wider than the measured one, by 0.7 eV on average. So this gap may be too wide, and levels may lie nearer one edge or both than is given.", "The remaining notes are on the crystal's structure and ground state.", "The gap in r²SCAN is typically 20 to 30% too narrow, by our tests."], "caution": "Some of these results are doubtful; see the notes after them.", "values": {"host_band_gap_eV": 9.03, "stable_charges": [2, 1, 0], "further_charges_may_be_stable": true, "transition_levels": [{"charges": "+2/+1", "above_valence_band_eV": 6.99, "below_conduction_band_eV": 2.04}, {"charges": "+1/0", "above_valence_band_eV": null, "below_conduction_band_eV": null}]}, "structure": {"cell": {"a": 19.759, "b": 7.329, "c": 12.685, "beta": 117.91}, "sites": [["K", "8f", 0.0634, 0.1257, 0.1686], ["K", "8f", 0.2479, 0.3167, 0.1634], ["Na", "8f", 0.0813, 0.4121, 0.5904], ["Si", "8f", 0.0665, 0.2463, 0.887], ["Si", "8f", 0.1507, 0.1076, 0.5007], ["Si", "8f", 0.1746, 0.4531, 0.3856], ["O", "4e", 0, 0.7249, 0.25], ["O", "8f", 0.0422, 0.3157, 0.9815], ["O", "8f", 0.0867, 0.0254, 0.8961], ["O", "8f", 0.1321, 0.3089, 0.435], ["O", "8f", 0.1441, 0.1144, 0.6194], ["O", "8f", 0.1457, 0.3434, 0.9021], ["O", "8f", 0.1596, 0.4164, 0.2545], ["O", "8f", 0.234, 0.04, 0.5144]], "relaxed_in": "r²SCAN", "starting_structure": "a measured one from the Crystallography Open Database"}, "ground_state": {"method": "r²SCAN", "program": "our DFT code", "energy_above_hull_meV_per_atom": 4, "magnetic_order": "none"}, "notes_on_the_results": {"notes": ["VASP then ran DD-RSH-CAM on three of the defect's structures and on the perfect cell, with the atoms held. Those are the states that were stable in r²SCAN or might become so, and the hybrid hasn't tested any other charge. The valence-band top is the perfect cell's highest level, moved by r²SCAN's step from its k-point to the true top, and the gap of 9.0 eV is DD-RSH-CAM's by our DFT code. DD-RSH-CAM's share of exact exchange falls from 100% at short range to 44% at long range, which is the inverse of the crystal's electronic permittivity, and is half way between at 0.4 Å.", "As the Fermi level rises through the gap, the defect's charge goes from +2 to +1, then 0. (+2/+1) lies 6.99 eV above the valence-band top and 2.04 eV below the conduction-band bottom. (+1/0) isn't settled: at a charge of 0, a further electron may well be held like the one before it, but this method can't show by how much. It isn't known whether the defect can turn negative.", "Counting from the valence-band top, the study from r²SCAN's energies, in HSE06's gap of 6.0 eV, has (+2/+1) at 4.30 eV; (+1/0) not settled. That puts (+2/+1) 1.69 eV below HSE06's conduction-band bottom. That study's energy at a charge of +1 isn't plain r²SCAN's, whose self-interaction tends to spread a carrier. The trapped electron's energy is taken from its orbital, as calculated in the same structure without that carrier. Not all of that study's levels are settled.", "At a charge of +2, it has 5 O at 2.15 to 2.53 Å, where Na had 5 O at 2.28 to 2.70 Å. At a charge of +1, with one unpaired electron and 68% of the atoms' spin on one Tb, it has 4 O at 2.18 to 2.36 Å, where Na had 5 O at 2.28 to 2.70 Å (of which 1 O is now 2.96 Å away), and lies 0.3 Å off the site.", "With self-interaction taken out, the study in r²SCAN traps an electron 1.69 eV from the conduction-band bottom, at a charge of +1. Methods can differ by half an eV or more on such a carrier, even on one structure."]}, "run_times": {"this_property": ["Our DFT code, r²SCAN DFPT permittivity and Born charges with their ground state (54 atoms, 16 k-points, further k-points of its own for the field's response): 54 s on 16 vCPUs (Intel Xeon).", "Our DFT code, RPA@r²SCAN dielectric matrix at one q-point with its ground state (54 atoms, 3 k-points, 3,386 empty bands, 100 eV screening cutoff): 7.5 min on 16 vCPUs (Intel Xeon).", "Our DFT code, DD-RSH-CAM single point (54 atoms, 12 k-points): 9.8 min on 32 vCPUs (Intel Xeon).", "Our DFT code, DD-RSH-CAM's screened stand-in single point with band energies (54 atoms, 12 k-points, bands at 2 k-points): 4.7 min on 32 vCPUs (Intel Xeon).", "Our DFT code, r²SCAN single point (54 atoms, 16 k-points): 23 s on 4 vCPUs (AMD EPYC).", "Our DFT code, HSE06 single point with band energies (54 atoms, 12 k-points, bands at 2 k-points): 6.3 min on 32 vCPUs (Intel Xeon).", "Our DFT code, r²SCAN single point with band energies (54 atoms, 30 k-points, bands at 4 k-points): 27 s on 4 vCPUs (Intel Xeon 6975P-C).", "Our DFT code, r²SCAN DFPT Γ-point phonons, permittivity and Born charges with their ground state (54 atoms, 16 k-points, further k-points of its own for the field's response): 2.1 min on 16 vCPUs (AMD EPYC).", "pydefect, finite-size charge corrections, 18 runs: 2 to 10 s each on 4 vCPUs (AMD EPYC), summing to 68 s.", "Its runs, timed or not, include those on the perfect crystal, and the semilocal search for the defect's structures."]}}